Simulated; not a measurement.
{"formula": "ZrNiH3", "space_group": "Cmcm", "property": "Seebeck coefficient against doping and temperature", "of": {"carriers": "holes"}, "method": {"name": "Boltzmann equation at a constant relaxation time, on HSE06's bands with spin–orbit coupling, as our own script fitted them to its levels and r²SCAN's", "program": "The DFT code and BoltzTraP2 26.3.1", "known_error": "In our tests on five undoped semimetals at 300 K, it had the wrong sign in two, and missed the measured coefficients by 8 to 79 μV/K, while it gave another, Fe₂VAl, a false gap of about 1 eV. In later tests with the DFT code on ScAs and WSi₂, whose bands overlap by over 1 eV, it had the right signs, and missed their small coefficients by up to 7 μV/K. Our only test on a doped crystal whose bands overlap by over 0.1 eV in r²SCAN was Cu₃SbSe₄, which is really a semiconductor, and there it missed measured coefficients by up to 370 μV/K."}, "notes": ["Each mass is that of one parabolic band with as many holes and the same conductivity or Seebeck coefficient. Those are of the holes alone, and count the undoped crystal's own among them.", "The values without an axis are for grains of all orientations side by side.", "While one sign of carrier conducts, the coefficient depends on how the relaxation time changes with energy, and not on its length. The second set of values has scattering in proportion to the density of states, which in doped crystals missed measurements by more, nearly always falling short, and sometimes had the wrong sign. Among undoped semimetals it had the measured sign in CoSi, NbP, NbAs, TaAs and ScAs, but on r²SCAN's bands not in Fe₂VAl.", "Doping only moves the Fermi level in the static crystal's bands, which is crude at 10²¹ per cm³. Phonon drag and polarons are left out, and whether the crystal can be so doped or so heated isn't calculated."], "caution": "Some of these results are doubtful; see the notes after them.", "structure": {"cell": {"a": 3.503, "b": 10.458, "c": 4.3}, "sites": [["Zr", "4c", 0, 0.1386, 0.25], ["Ni", "4c", 0, 0.4306, 0.25], ["H", "4c", 0, 0.9308, 0.25], ["H", "8f", 0, 0.3133, 0.501]], "relaxed_in": "r²SCAN", "starting_structure": "a calculated one from the Materials Project"}, "values": {"seebeck_coefficient_microvolt_per_K": null}, "ground_state": {"method": "r²SCAN", "program": "dft", "energy_above_hull_meV_per_atom": 0, "magnetic_order": "none"}, "notes_on_the_results": {"notes": ["The interpolation misses further points by about 26 meV, which is more than our check allows. So the figures are only a guide, and aren't counted as this crystal's values.", "The bands are r²SCAN's, corrected by a fit to HSE06's own levels at 88 k-points. Near the edges the fit misses a point that is left out of it by about 9 meV, on average.", "The bands have an overlap of 2.50 eV, against an overlap of 1.83 eV in r²SCAN with spin–orbit coupling. A narrow gap or an overlap can change much with the method, and these results with it.", "Within 0.3 eV of their top, the valence bands have maxima at the zone-boundary point k = (0, 1, 0.5) (one valley) and at a point near k = (0.13, 1, 0.5) (2 valleys, 0.03 eV lower). Here k is in the reciprocal axes of the conventional cell. Valleys with a barrier of under 15 meV between them count as one.", "BoltzTraP2 interpolated the bands from 677 k-points that symmetry leaves distinct, and misses further points in and around the overlap by about 26 meV.", "If the real crystal has a gap, even HSE06 may leave it too narrow or closed, since the structure was relaxed without one, which can move the bonds that set it.", "The undoped crystal's own electrons and holes change the coefficient by 10 μV/K or more up to 10²¹ per cm³ at 300 K, up to 10²¹ at 600 K and up to 10²¹ at 900 K, and the second set's often at heavier doping and lower temperature too. Those values hang on the overlap, and on giving electrons and holes the same relaxation time.", "The undoped values hang on the overlap, and the coefficient above all on the assumption that electrons and holes have the same relaxation time. At 600 and 900 K the two sets disagree even in its sign, so the bands alone don't settle it.", "The highest power factor is sought among the dopings of 10¹⁷ to 10²¹ per cm³ that give the coefficient the carriers' own sign, and leave the Fermi level within 0.5 eV of the overlap. At 300, 600 and 900 K it is still rising at one of those limits. At 300, 600 and 900 K its coefficient is under 100 μV/K in size, so the carriers' own conduction of heat would leave a poor thermoelectric."]}, "run_times": {"this_property": ["r²SCAN+SOC single point with band energies, 10 runs (10 atoms, 648 k-points): from 11 s (bands at 47 k-points) to 21 s (bands at 134 k-points) on 16 vCPUs (AMD EPYC), summing to 2.4 min.", "Gaussian-process model of a hybrid's correction to the bands, 4 runs: 1 to 2 s each on 4 vCPUs (AMD EPYC), summing to 5 s.", "HSE06+SOC single point with band energies, 3 runs (10 atoms, 72 k-points, light settings): from 32 s (bands at 26 k-points) to 40 s (bands at 20 k-points) on 16 vCPUs (AMD EPYC), summing to 1.8 min.", "BoltzTraP2, band interpolation and Boltzmann transport (10 atoms, 14 bands, 677 irreducible k-points): 51 s on 4 vCPUs (AMD EPYC).", "BoltzTraP2, band interpolation and search for valleys (10 atoms, 14 bands, 677 irreducible k-points): 34 s on 4 vCPUs (AMD EPYC).", "Together these used 73 vCPU-minutes."]}}